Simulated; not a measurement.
{"formula": "Al3TiN4", "space_group": "Pm-3m", "property": "pair of antisites", "of": {"defect": "Al and Ti on each other's sites", "charge": 0}, "method": {"name": "r²SCAN supercell, relaxed in a fixed cell", "program": "dft", "known_error": "It wasn't checked against measurement; in seven tests a larger cell changed it by up to 0.34 eV, and may change it by more where the two atoms aren't neighbours or leave their sites."}, "notes": ["Two nearby atoms of unlike elements, from among Al and Ti, were exchanged in a ferromagnetic supercell of 96 atoms that repeats every 10.1 Å, and all atoms were relaxed in the fixed cell."], "caution": "The crystal's structure or ground state is in some doubt; see the notes after the results.", "structure": {"cell": {"a": 4.109}, "sites": [["Al", "3c", 0, 0.5, 0.5], ["Ti", "1a", 0, 0, 0], ["N", "1b", 0.5, 0.5, 0.5], ["N", "3d", 0.5, 0, 0]], "relaxed_in": "r²SCAN", "starting_structure": "an ordered model of a disordered alloy, made by putting other elements into a structure from the Materials Project or the Crystallography Open Database and relaxing it with the learned potential PET-OMat"}, "values": {"energy_to_exchange_two_nearby_atoms_eV": -1.2}, "ground_state": {"method": "r²SCAN", "program": "dft", "energy_above_hull_meV_per_atom": 293, "magnetic_order": "ferromagnetic", "kind_of_order_is_decided_in_this_method": false}, "notes_on_the_results": {"notes": ["The pair is Al–Ti (2.91 Å), whose exchange takes −1.20 eV. Since that is below zero, the crystal is lower with some atoms exchanged than in this order.", "The mean distance to the atoms that were nearest to each site goes from 2.05 to 2.14 Å with Ti on Al's site (6 N) and from 2.05 to 1.99 Å with Al on Ti's site (6 N).", "A learned potential (PET-OMat) gave DFT its first guess, and found no other low minimum by pushing the atoms around this pair, leaving aside any in which it goes back.", "The remaining notes are on the crystal's structure and ground state.", "The magnetic order is undecided, since the lowest states are too close to rank with confidence. DFT often gives a metal weak moments that the real one lacks, so this one's may not be real."]}, "run_times": {"this_property": ["The learned potential PET-OMat, relaxations of a supercell with an antisite pair (96 atoms, 1 defect position): 33 s on 16 vCPUs (AMD EPYC).", "r²SCAN relaxation in a fixed cell, 4 runs (96 atoms, 3×3×3 k-mesh, spin-polarised): from 3.2 min (5 steps) to 3.8 min (4 steps) on 16 vCPUs (AMD EPYC), summing to 14 min.", "r²SCAN single point, 5 runs (96 atoms): from 3.0 min (3×3×3 k-mesh, spin-polarised) to 5.5 min (192 k-points) on 16 vCPUs (AMD EPYC), summing to 18 min.", "r²SCAN single point, 4 runs (8 atoms, spin-polarised): from 6 s (324 k-points) to 63 s (2,304 k-points) on 4 vCPUs, summing to 2.3 min.", "Together these used 9.1 vCPU-hours.", "Its runs, timed or not, include those on the perfect crystal."]}}